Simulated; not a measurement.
{"formula": "SrCu4Ag", "space_group": "F-43m", "property": "electric field gradients and quadrupole couplings", "method": {"name": "r²SCAN", "program": "dft", "known_error": "In our tests on 74 crystals, 83 quadrupole couplings of various elements lay typically 10% from the measured ones, and within 25% four times in five, though small ones can be far off."}, "notes": ["The gradients are for atoms at rest. Vzz is the tensor's principal value of largest size. A coupling is the size of eQVzz/h, for the isotope's tabulated quadrupole moment Q (Stone, IAEA, INDC(NDS)-0833, 2021)."], "values": {"sites": {"Sr": {"Vzz_1e21_V_per_m2": 0.0}, "Cu": {"Vzz_1e21_V_per_m2": -4.73, "asymmetry": 0.0, "Vzz_axis": "along ⟨111⟩", "isotope": "63Cu", "quadrupole_coupling_size_MHz": 25.1, "highest_NQR_line_MHz": 12.6}, "Ag": {"Vzz_1e21_V_per_m2": 0.0}}}, "structure": {"cell": {"a": 7.268}, "sites": [["Sr", "4a", 0, 0, 0], ["Cu", "16e", 0.6232, 0.6232, 0.6232], ["Ag", "4c", 0.25, 0.25, 0.25]], "relaxed_in": "r²SCAN", "starting_structure": "a calculated one from the Alexandria database"}, "ground_state": {"method": "r²SCAN", "program": "dft", "energy_above_hull_meV_per_atom": 107, "magnetic_order": "none"}, "notes_on_the_results": {"notes": ["Among the atoms of Cu, Vzz lies along 4 different directions.", "By Löwdin's projections, Cu's d orbitals hold 9.78 electrons, and dxy + dx²−y² − (dxz + dyz)/2 − dz² is +0.03, with z along the axis of Vzz. These counts move charge from anions to cations, so they compare only between sites with like neighbours, and to about 0.03 electron. A positive imbalance makes Vzz more positive, but uneven p orbitals, which aren't counted, often outweigh it.", "The remaining notes are on the crystal's structure and ground state.", "Another structure of this formula, one from the Materials Project in space group Cmmm, lies 73 meV per atom below the crystal."]}, "run_times": {"this_property": ["r²SCAN single point with electric field gradients, 2 runs (6 atoms): 27 s (2,000 k-points) and 46 s (16×16×16 k-mesh) on 4 vCPUs (Intel Xeon).", "r²SCAN single point (6 atoms, 1,024 k-points): 22 s on 4 vCPUs (Intel Xeon).", "Together these used 6.3 vCPU-minutes."]}}